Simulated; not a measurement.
{"formula": "GaAs", "space_group": "F-43m", "property": "a dopant's or impurity's charge states, levels and formation energy", "of": {"defect": "Li on Ga's site"}, "series": ["Guests on Ga's site in GaAs (F-43m)", "Li on Ga's site in different crystals"], "results": {"r²SCAN": {"method": {"name": "r²SCAN supercell at one k-point, searched from several starting structures in PBEsol, corrected for its size, and set against HSE06's band edges, with the energies of the states that are stable or nearly so from a larger supercell of 128 atoms at four k-points", "program": "VASP 6.6.1 for the supercells and the alignment of the band edges, and our DFT code for the host's permittivities, gap in HSE06 and competing phases, with our own scripts for the search, the relaxations and the size correction", "known_error": "As it's run here, against 16 measured levels of s and p elements on a site (12 in Si or Ge), this method was 0.09 eV off on average, or 7% of the gap (34% at worst), where guessing mid-gap is 31% off. That passed our mark. It gave no value for 2 more. The tests of the method as it's run here weren't blind: the calculation, and our rules for which values count, were refined after results on those cases had been seen, though nothing was fitted to them. Formation energies were checked only for 8 interstitial 3d metals in Si, and were 0.43 eV (16%) from measured ones on average, and mostly too low.", "formation_energies": "They are VASP's, all shifted by under 0.01 eV, which is our DFT code's difference from it on single points at a charge of −2, each with its own elements. That is because VASP's PAW files here are lighter."}, "values": {"host_band_gap_in_HSE06_eV": 1.36, "stable_charges": [0, -1, -2], "further_charges_may_be_stable": true, "transition_levels": [{"charges": "0/-1", "rests_on": "a hydrogen-like model with r²SCAN's band mass", "above_valence_band_eV": 0.03, "below_conduction_band_eV": 1.33, "kind": "shallow acceptor"}, {"charges": "-1/-2", "rests_on": "a hydrogen-like model with r²SCAN's band mass", "above_valence_band_eV": 0.12, "below_conduction_band_eV": 1.24, "kind": "shallow acceptor"}], "formation_energy_with_fermi_level_at_valence_band_top_eV": {"0": 2.22, "-1": 2.25, "-2": 2.37}, "formation_energy_with_fermi_level_in_mid_gap_eV": 1.01, "growth_for_these_energies": {"favours_the_defect": "most", "chemical_potentials_from_elements_at_0_K_eV": {"Li": -1.15, "Ga": -0.89}, "in_equilibrium_with": ["solid Li₃As₁₁ (structure by analogy)", "solid Li₃GaAs₂ from our own calculations"]}}, "bader_charges": {"method": "Bader's partition of r²SCAN's density in our DFT code, on VASP's structures and spins, in units of e. They are usually much smaller than formal charges.", "by_the_cell's_charge": {"−2": {"guest": 0.84, "atom_that_it_replaces": 0.77, "nearest_neighbours": [{"element": "As", "count": 4, "mean_charge": -0.89, "in_the_perfect_crystal": -0.77}]}}}, "second_code": {"method": "Our DFT code repeated the stable states in r²SCAN as single points on VASP's structures and spins, with its own PAW files and its own energies of the elements. It then searched each for a lower electronic state, with the spin free and the atoms held. The structures, the band edges, any change in a larger supercell and any hydrogen-like estimate are taken from the first calculation, so those aren't checked.", "formation_energy_from_the_elements_in_mid_gap": {"VASP_eV": 0.75, "dft_eV": 0.75, "difference_as_percent": -0.5}, "search_by_charge": {"−2": "It found no state more than 0.05 eV lower."}}}, "HSE06": {"method": {"name": "HSE06 supercell at one k-point, with the atoms relaxed from where r²SCAN left them after a search in PBEsol, and corrected for its size, with r²SCAN's changes of energy in a larger supercell of 128 atoms at four k-points", "program": "Our DFT code, after the semilocal runs in VASP 6.6.1, with our own scripts for the search, the relaxations and the size correction", "known_error": "As it's run here, against 18 measured levels of s and p elements on a site (13 in Si or Ge), this method was 0.08 eV off on average, or 9% of the gap (36% at worst), and mostly too high, where guessing mid-gap is 32% off. That passed our mark. The tests of the method as it's run here weren't blind: the calculation, and our rules for which values count, were refined after results on those cases had been seen, though nothing was fitted to them."}, "values": {"host_band_gap_eV": 1.36, "stable_charges": [0, -1, -2], "further_charges_may_be_stable": true, "transition_levels": [{"charges": "0/-1", "above_valence_band_eV": null, "below_conduction_band_eV": null}, {"charges": "-1/-2", "below_conduction_band_eV": 0.92, "doubt": "Its hole may be widely spread, which in so small a cell makes it too deep"}]}, "second_code": {"method": "For a random sample, VASP repeated this study in HSE06 with its own PAW files, from the same structures of r²SCAN's, which it relaxed. It shares the host's gap, the step from the supercell's k-point to the valence-band top, the permittivity and r²SCAN's changes in a larger supercell. It tried only the spins that r²SCAN had, and made no search for a lower state.", "levels_above_valence_band": {"(−1/−2)": {"difference_as_percent_of_the_gap": 0.7}}, "formation_energy_from_the_elements_in_mid_gap": {"dft_eV": 0.97, "VASP_eV": 1.01, "difference_as_percent": 4.9}}}, "DD-RSH-CAM": {"method": {"name": "DD-RSH-CAM supercell at one k-point, with the atoms relaxed from where r²SCAN left them after a search in PBEsol, and corrected for its size, with r²SCAN's changes of energy in a larger supercell of 128 atoms at four k-points", "program": "Our DFT code, after the semilocal runs in VASP 6.6.1, with our own scripts for the search, the relaxations and the size correction", "known_error": "As it's run here, against 16 measured levels of s and p elements on a site (13 in Si or Ge), this method was 0.10 eV off on average, or 10% of the gap (42% at worst), and mostly too high, where guessing mid-gap is 31% off. That passed our mark. It gave no value for 2 more. The tests of the method as it's run here weren't blind: the calculation, and our rules for which values count, were refined after results on those cases had been seen, though nothing was fitted to them."}, "values": {"host_band_gap_eV": 1.57, "stable_charges": [0, -1, -2], "further_charges_may_be_stable": true, "transition_levels": [{"charges": "0/-1", "above_valence_band_eV": null, "below_conduction_band_eV": null}, {"charges": "-1/-2", "below_conduction_band_eV": 1.08, "doubt": "Its hole may be widely spread, which in so small a cell makes it too deep"}]}, "second_code": {"method": "For a random sample, VASP repeated this study in DD-RSH-CAM with its own PAW files, from the same structures of r²SCAN's, which it relaxed. It shares the host's gap, the step from the supercell's k-point to the valence-band top, the permittivity and r²SCAN's changes in a larger supercell. It tried only the spins that r²SCAN had, and made no search for a lower state."}}}, "formation_energy_from_the_elements_in_mid_gap": {"about": "The guest comes from its element at 0 K, and any atom that it replaces returns to its own, so no compound limits their chemical potentials. The Fermi level is in the middle of HSE06's gap, and each method has its own lowest charge there. The elements have r²SCAN's structures and magnetic orders in each method, but for weak moments and moves worth under 0.05 eV, and any change that r²SCAN found in a larger supercell is added in each. Unless it's noted otherwise, the r²SCAN and rev-vdW-DF2 values are VASP's, shifted by our DFT code's difference from it on single points in r²SCAN. The HSE06 value comes from the same code and supercells as its levels, with no dispersion forces. The rev-vdW-DF2 value comes from single points in VASP on r²SCAN's structures and spins, at each charge within 0.5 eV of the lowest in r²SCAN. HSE06's and rev-vdW-DF2's formation energies haven't been checked against measurements.", "r²SCAN": {"program": "VASP, shifted towards our DFT code", "charge": -2, "energy_eV": 0.75}, "HSE06": {"program": "our DFT code", "charge": -2, "energy_eV": 0.97, "by_charge_with_fermi_level_at_valence_band_top_eV": {"−2": 2.32}}, "rev-vdW-DF2": {"program": "VASP, shifted towards our DFT code", "charge": -2, "energy_eV": 0.56}}, "explaining_quantities": {"about": "These are for the first supercell, and the charges that came out stable, except those whose energy is only an estimate. Each functional relaxes from the last one's structure, and stops once it's predicted to gain under 8 meV more (16 in r²SCAN, after its first step), so distances may be a few hundredths of an Å off its own minimum, or still the last one's. One k-point can split bonds that should be equal, by as much as 6% for a soft centre in a narrow gap, and so a splitting of that size doesn't show a real distortion. A guest's move off its site may be false too. Orbitals are Kohn–Sham ones at the supercell's one k-point, which misses the band edges, and count from that functional's own valence-band top with no correction for the cell's charge, so they aren't transition levels. The nearest atoms needn't all be bonded.", "host_band_edges_on_r²SCAN's_structure_with_the_mean_potentials_aligned": {"r²SCAN": {"valence_band_top_eV": 0.0, "conduction_band_bottom_eV": 0.93}, "HSE06": {"valence_band_top_eV": -0.17, "conduction_band_bottom_eV": 1.19}}, "host_static_permittivity_in_r²SCAN_principal_values": [13.6, 13.6, 13.6], "r²SCAN": {"moments_and_shares": "within VASP's atomic spheres", "nearest_atoms_of_the_replaced_atom_Å": {"As": [2.45, 2.45, 2.45, 2.45]}, "by_charge": {"-2": {"nearest_atoms_Å": {"As": [2.37, 2.37, 2.41, 2.42]}, "largest_move_of_a_host_atom_Å": 0.13, "the_cell's_moment_μB": 0, "highest_filled_orbital": {"eV": 0.08, "percent_on_the_guest": 2}, "lowest_empty_orbital": {"eV": 1.92, "percent_on_the_guest": 0}}}}, "HSE06": {"moments_and_shares": "Hirshfeld's and Voronoi's, in our DFT code", "nearest_atoms_of_the_replaced_atom_Å": {"As": [2.45, 2.45, 2.45, 2.45]}, "by_charge": {"-1": {"nearest_atoms_Å": {"As": [2.39, 2.41, 2.41, 2.41]}, "guest_off_its_site_Å": 0.13, "largest_move_of_a_host_atom_Å": 0.15, "the_cell's_moment_μB": 1, "moment_on_the_guest_μB": 0.02, "highest_filled_orbital": {"eV": -0.05, "percent_on_the_guest": 2}, "lowest_empty_orbital": {"eV": 0.33, "percent_on_the_guest": 4}}, "-2": {"no_atom_moved_in_this_functional": true, "nearest_atoms_Å": {"As": [2.37, 2.37, 2.41, 2.42]}, "largest_move_of_a_host_atom_Å": 0.13, "the_cell's_moment_μB": 0, "highest_filled_orbital": {"eV": 0.01, "percent_on_the_guest": 3}, "lowest_empty_orbital": {"eV": 2.37, "percent_on_the_guest": 0}}}}, "DD-RSH-CAM": {"moments_and_shares": "Hirshfeld's and Voronoi's, in our DFT code", "nearest_atoms_of_the_replaced_atom_Å": {"As": [2.45, 2.45, 2.45, 2.45]}, "by_charge": {"-1": {"nearest_atoms_Å": {"As": [2.38, 2.39, 2.4, 2.4]}, "guest_off_its_site_Å": 0.15, "largest_move_of_a_host_atom_Å": 0.17, "the_cell's_moment_μB": 1, "moment_on_the_guest_μB": 0.02, "highest_filled_orbital": {"eV": -0.03, "percent_on_the_guest": 2}, "lowest_empty_orbital": {"percent_on_the_guest": 4}}, "-2": {"nearest_atoms_Å": {"As": [2.36, 2.36, 2.39, 2.4]}, "largest_move_of_a_host_atom_Å": 0.15, "the_cell's_moment_μB": 0, "highest_filled_orbital": {"eV": 0.02, "percent_on_the_guest": 3}, "lowest_empty_orbital": {"eV": 2.42, "percent_on_the_guest": 0}}}}}, "structure": {"host": {"relaxed_in": "r²SCAN", "relaxed_by": "our DFT code", "cell": {"a": 5.668}, "sites": [["Ga", "4a", 0, 0, 0], ["As", "4c", 0.25, 0.25, 0.25]], "starting_structure": "a measured one from the Crystallography Open Database"}, "defect_in_r²SCAN": {"supercell_vectors_Å": [[-8.502, 0.0, 8.502], [0.0, 8.502, 8.502], [-8.502, 8.502, 0.0]], "the_16_nearest_atoms_from_the_guest_by_charge_Å": {"-2": [["As", -1.44, -1.27, 1.39], ["As", 1.4, -1.27, -1.43], ["As", 1.33, 1.5, 1.33], ["As", -1.35, 1.48, -1.35], ["Ga", -0.09, -2.69, 2.8], ["Ga", 2.81, -2.7, -0.08], ["Ga", 0.05, -2.7, -2.84], ["Ga", -2.84, -2.7, 0.04], ["Ga", 2.78, 0.19, 2.77], ["Ga", -2.8, 0.19, -2.8], ["Ga", -2.84, 0.07, 2.81], ["Ga", 2.81, 0.07, -2.84], ["Ga", 0.03, 2.92, 2.78], ["Ga", 2.78, 2.92, 0.03], ["Ga", -0.06, 2.91, -2.81], ["Ga", -2.81, 2.91, -0.06]]}}}, "notes": {"on all the methods": ["Charges from 0 to −2 were calculated, in a supercell of 54 atoms whose images lie 12.0 Å apart. There, at one mean-value k-point, away from Γ, VASP relaxed twelve defect structures with PBEsol, and then, with r²SCAN, the best at each charge that the defect held. A relaxation stops, often at its first step in the second functional, once it is predicted to gain under 4 meV more in the first or 8 meV in the second (16 after its first step), and that gain is counted. One that runs out of steps may have up to 50 meV left. The size correction (after Kumagai and Oba) uses a static permittivity of 13.6. Of the structures in PBEsol, 4 began from random distortions, at a charge of −2. Where PBEsol left other forms near the best there, the lowest few were relaxed in r²SCAN too. That stage found no clearly lower state that is counted.", "Only the nearest neighbours are listed, so longer bonds may be left out.", "Every value leaves out spin–orbit coupling, which in r²SCAN narrows the host's gap by 0.11 eV (11%).", "The host was relaxed with its symmetry kept. On a coarser k-mesh that both codes took, VASP's gap with the supercell's PAW files differs from our DFT code's in HSE06 by −0.016 eV (−1.2%), and in DD-RSH-CAM by −0.075 eV (−4.7%). The conduction-band bottom is set by our DFT code's gap, so depths below it from VASP's cells would change by as much against VASP's own.", "DD-RSH-CAM's share of exact exchange comes from the electronic permittivity in r²SCAN, and wasn't made self-consistent. Fitted to the screening in the random-phase approximation on r²SCAN's bands, its inverse range is 1.20 Å⁻¹.", "The search can still miss a lower structure. In 91 settled defects of a random sample, twelve further random starting structures at each charge that they held lowered the least energy at some Fermi level by over 0.1 eV in 11, in r²SCAN's first supercell. The median of those falls was 0.4 eV (17% of the gap), and the largest 1.9 eV. Counting unstable charges too, 27 of 424 states fell by over 0.1 eV. This record's values include no such further random structures.", "To scale any error here, 0.1 eV is 7.4% of this crystal's gap in HSE06. The tests and other runs of ours that the methods' notes cite mostly used earlier builds of the programs."], "on r²SCAN": ["Aligned by the mean electrostatic potential, HSE06's valence-band top lies 0.17 eV below r²SCAN's, and its conduction-band bottom 0.25 eV above r²SCAN's, whose gap is 0.93 eV with the supercell's settings. Unless it is said below, a deep level stays put while those edges move, so its depth changes by that edge's shift.", "With r²SCAN, VASP also relaxed the states that are stable or nearly so in a larger supercell, of 128 atoms whose images lie 16.0 Å apart, and corrected them likewise. That changed their energies by 0.00 eV at −2. In that cell they and the perfect crystal were last relaxed with four k-points in place of one, which by itself changed their energies by up to 0.01 eV. The results include those changes, while the structures are the first cell's. Any other charge takes the change of the nearest one that was repeated. Counting from the valence-band top, the first cell alone gave (0/−1) shallow, about 0.03 eV from the valence-band top by a hydrogen-like model; (−1/−2) shallow, about 0.12 eV from the valence-band top by a hydrogen-like model.", "The level (0/−1) is shallow: no deeper state of its hole was found by a search that began in PBEsol, and a hydrogen-like model with a calculated band mass of 0.41 free-electron masses binds it by roughly 0.03 eV. The level (−1/−2) is shallow: no deeper state of its hole was found by a search that began in PBEsol, and a hydrogen-like model with a calculated band mass of 0.41 free-electron masses binds it by roughly 0.12 eV.", "At a charge of −2, it has 4 As at 2.37 to 2.42 Å, where Ga had 4 As at 2.45 Å.", "No run was made at a positive charge, since the search stops where PBEsol shows no level of the defect's own for more holes, so such a state isn't ruled out.", "With the Fermi level less than 0.17 eV below the conduction-band bottom its energy is below zero, so it would form until it had pushed the Fermi level back.", "The chemical potentials rest on energies at 0 K in r²SCAN, by our DFT code, of the elements, the host and any competing phases, each relaxed within its symmetry and searched for lower magnetic states in small cells. Those phases were picked from lists of known and predicted crystals by earlier calculations and learned potentials' estimates, so one may have been missed. Unmeasured cells that seem to be only the host with a little of the guest weren't counted.", "The potentials depend on a compound of which our lists have no measured structure. If it isn't really so stable, the defect would usually cost less."], "on HSE06": ["Our DFT code then relaxed the perfect cell and two of the defect's structures in HSE06, on the same lattice. The perfect cell's atoms hardly moved. The valence-band top is the perfect cell's highest level, moved by HSE06's step from its k-point to the true top, and the gap of 1.4 eV is HSE06's by our DFT code.", "A carrier is widely spread in the hybrid. In so small a cell such a hole's exchange with itself and the size correction tend to make its level too deep, and it may really be shallow.", "At each structure's end our DFT code searched for a lower electronic state, with the net spin free. The atoms were held in that search, so it can miss a state that is lower only once they have moved. For the states that count it found none more than 0.03 eV lower.", "With r²SCAN, VASP also relaxed the states that are stable or nearly so in a larger supercell, of 128 atoms whose images lie 16.0 Å apart, and corrected them likewise. That changed their energies by 0.00 eV at −2. In that cell they and the perfect crystal were last relaxed with four k-points in place of one, which by itself changed their energies by up to 0.01 eV. HSE06 wasn't run in that cell, and its energies at those charges are given the same changes. Any other charge takes the change of the nearest one that was repeated.", "As the Fermi level rises through the gap, the defect's charge goes from 0 to −1, then −2. (0/−1) isn't settled: at a charge of 0, a further hole may well be held like the one before it, but this method can't show by how much. (−1/−2) lies 0.43 eV above the valence-band top and 0.92 eV below the conduction-band bottom. It isn't known whether the defect can turn positive.", "Counting from the valence-band top, the study from r²SCAN's energies, in the same gap, has (0/−1) shallow, about 0.03 eV from the valence-band top by a hydrogen-like model; (−1/−2) shallow, about 0.12 eV from the valence-band top by a hydrogen-like model.", "At a charge of −2, it has 4 As at 2.37 to 2.42 Å, where Ga had 4 As at 2.45 Å. At a charge of −1, with one unpaired electron and 37% of the atoms' spin on three As, it has 4 As at 2.39 to 2.41 Å, where Ga had 4 As at 2.45 Å.", "The defect's own relaxation in HSE06 gained 0.02 eV at −1 and 0.00 eV at −2. At a charge of −1 a carrier has a wide orbital, which in so small a cell gains up to 0.11 eV too much by exchange with itself, so it may be bound that much less.", "The following capture's numbers are only for information, and aren't settled, since a carrier has a wide orbital, which so small a cell confines. At a charge of −1 the defect can capture an electron from the conduction-band bottom, which frees 0.92 eV. The atoms then move, by 1.1 amu^½ Å in mass-weighted distance, and give 0.08 eV to phonons, so the emission peaks at 0.84 eV. Of that relaxation, 0.03 eV is the correction for the cell's size, mostly for the ions' polarisation beyond it. The motion and its forces are only those within the cell. They relax too little within the cell for the phonons' energy to be told from noise, but by a classical estimate the band is 0.15 eV wide at half its height at 300 K. As it came, that energy is 29 meV, for a Huang–Rhys factor of 2.8, which is only for information. The two states' parabolas cross 2.1 eV up, which is the classical barrier to capture without light. Any error in HSE06's gap passes into these energies."], "on DD-RSH-CAM": ["Our DFT code then relaxed the perfect cell and two of the defect's structures in DD-RSH-CAM, on the same lattice. The perfect cell's atoms hardly moved. The valence-band top is the perfect cell's highest level, moved by DD-RSH-CAM's step from its k-point to the true top, and the gap of 1.6 eV is DD-RSH-CAM's by our DFT code. DD-RSH-CAM's share of exact exchange falls from 100% at short range to 9% at long range, which is the inverse of the crystal's electronic permittivity, and is half way between at 0.4 Å.", "A carrier is widely spread in the hybrid. In so small a cell such a hole's exchange with itself and the size correction tend to make its level too deep, and it may really be shallow.", "At each structure's end our DFT code searched for a lower electronic state, with the net spin free. The atoms were held in that search, so it can miss a state that is lower only once they have moved. For the states that count it found none more than 0.03 eV lower.", "With r²SCAN, VASP also relaxed the states that are stable or nearly so in a larger supercell, of 128 atoms whose images lie 16.0 Å apart, and corrected them likewise. That changed their energies by 0.00 eV at −2. In that cell they and the perfect crystal were last relaxed with four k-points in place of one, which by itself changed their energies by up to 0.01 eV. DD-RSH-CAM wasn't run in that cell, and its energies at those charges are given the same changes. Any other charge takes the change of the nearest one that was repeated.", "As the Fermi level rises through the gap, the defect's charge goes from 0 to −1, then −2. (0/−1) isn't settled: at a charge of 0, a further hole may well be held like the one before it, but this method can't show by how much. (−1/−2) lies 0.50 eV above the valence-band top and 1.08 eV below the conduction-band bottom. It isn't known whether the defect can turn positive.", "Counting from the valence-band top, the study from r²SCAN's energies, in HSE06's gap of 1.4 eV, has (0/−1) shallow, about 0.03 eV from the valence-band top by a hydrogen-like model; (−1/−2) shallow, about 0.12 eV from the valence-band top by a hydrogen-like model.", "At a charge of −2, it has 4 As at 2.36 to 2.40 Å, where Ga had 4 As at 2.45 Å. At a charge of −1, with one unpaired electron and 36% of the atoms' spin on three As, it has 4 As at 2.38 to 2.40 Å, where Ga had 4 As at 2.45 Å.", "The defect's own relaxation in DD-RSH-CAM gained 0.01 eV at −1 and 0.01 eV at −2. At a charge of −1 a carrier has a wide orbital, which in so small a cell gains up to 0.15 eV too much by exchange with itself, so it may be bound that much less.", "The following capture's numbers are only for information, and aren't settled, since a carrier has a wide orbital, which so small a cell confines. At a charge of −1 the defect can capture an electron from the conduction-band bottom, which frees 1.08 eV. The atoms then move, by 1.2 amu^½ Å in mass-weighted distance, and give 0.09 eV to phonons, so the emission peaks at 0.99 eV. Of that relaxation, 0.03 eV is the correction for the cell's size, mostly for the ions' polarisation beyond it. The motion and its forces are only those within the cell. They relax too little within the cell for the phonons' energy to be told from noise, but by a classical estimate the band is 0.16 eV wide at half its height at 300 K. As it came, that energy is 30 meV, for a Huang–Rhys factor of 2.9, which is only for information. The two states' parabolas cross 2.8 eV up, which is the classical barrier to capture without light. Any error in DD-RSH-CAM's gap passes into these energies."]}, "run_times": ["HSE06 single point, with a search for lower states, in our DFT code (54 atoms): 153 s on 8 vCPUs (AMD EPYC).", "HSE06 relaxation, with a search for lower states, in our DFT code (54 atoms): 97 s on 8 vCPUs (AMD EPYC).", "HSE06 band edges of the host in our DFT code (2 atoms): 4 s on 16 vCPUs (AMD EPYC).", "HSE06 relaxation, with a search for lower states, in our DFT code, 2 runs (54 atoms): 13 to 19 s each on one H200.", "DD-RSH-CAM single point, with a search for lower states, in our DFT code (54 atoms): 197 s on 8 vCPUs (AMD EPYC).", "DD-RSH-CAM relaxation, with a search for lower states, in our DFT code (54 atoms): 93 s on 8 vCPUs (AMD EPYC).", "DD-RSH-CAM band edges of the host in our DFT code (2 atoms): 6 s on 16 vCPUs (AMD EPYC).", "DD-RSH-CAM relaxation, with a search for lower states, in our DFT code, 2 runs (54 atoms): 25 to 33 s each on one H200.", "HSE06 single point, with a search for lower states, in our DFT code (54 atoms): 17 s on one H200.", "DD-RSH-CAM single point, with a search for lower states, in our DFT code (54 atoms): 13 s on one H200.", "HSE06 single point of a reference in our DFT code, 2 runs (1 to 4 atoms): 7 to 23 s each on 8 vCPUs (AMD EPYC).", "r²SCAN single point, with a search for lower states, in our DFT code, 2 runs (54 atoms): 32 to 94 s each on 8 vCPUs (AMD EPYC, Intel Xeon).", "r²SCAN single point of a reference in our DFT code, 2 runs (1 to 4 atoms): 3 to 4 s each on 8 vCPUs (AMD EPYC)."]}